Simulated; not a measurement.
{"formula": "Ti2RhAl3", "space_group": "P6_3/mmc", "property": "plasma frequency and Fermi velocity", "method": {"name": "r²SCAN", "program": "The DFT code and BoltzTraP2 26.3.1", "known_error": "In our tests on 28 metals, its plasma frequencies missed the measured ones by 13% in the median and were mostly too high, most of all in the magnets Fe and FeSn, at 1.7 and 2.6 times the measured."}, "notes": ["BoltzTraP2 interpolated the bands from 105 irreducible k-points. The sums over the Fermi surface are at 300 K, without spin–orbit coupling. The plasma frequency is Drude's, unscreened. All electrons are taken to have one mean free path λ, which isn't calculated. Correlations that make electrons heavier are left out.", "These are the figures of the magnetic order that is given, and can change much with that order.", "The remaining notes are on the crystal's structure and ground state.", "r²SCAN can give a metal moments that are too large, or that the real one lacks, and can choose the wrong order."], "values": {"plasma_frequency_eV": 2.49, "rms_fermi_velocity_1e5_m_per_s": 2.92, "resistivity_times_mean_free_path_1e-16_ohm_m2": 25.4, "lowest_plasma_frequency_eV": 2.23, "highest_plasma_frequency_eV": 2.95, "resistivity_times_mean_free_path_along_best_axis_1e-16_ohm_m2": 19.1, "resistivity_times_mean_free_path_along_worst_axis_1e-16_ohm_m2": 30.3, "spin_polarisation_of_current_percent": 21}, "structure": {"cell": {"a": 5.172, "c": 8.024}, "sites": [["Ti", "4f", "1/3", "2/3", 0.0657], ["Rh", "2a", 0, 0, 0], ["Al", "6h", 0.8312, 0.6624, 0.25]], "relaxed_in": "r²SCAN", "starting_structure": "a calculated one from the Alexandria database"}, "ground_state": {"method": "r²SCAN", "program": "dft", "energy_above_hull_meV_per_atom": 39, "magnetic_order": "ferromagnetic"}, "notes_on_the_results": {"notes": ["The plasma frequency is 2.23 eV in the ab plane and 2.95 along c, with a root mean square of 2.49.", "The resistivity times λ is 30.3 × 10⁻¹⁶ Ω m² in the ab plane and 19.1 along c, with a harmonic mean of 25.4.", "The mean plasma frequency is 1.94 eV for the majority spin and 1.57 eV for the minority spin, which add in squares. In these sums the two spins have 0.26 and 0.17 states per eV and atom, with root-mean-square velocities of 2.92 and 2.91 × 10⁵ m/s. With one relaxation time, the current's spin polarisation is 21%, in favour of the majority spin."]}, "run_times": {"this_property": ["r²SCAN single point with band energies, 3 runs (12 atoms, 600 k-points, spin-polarised): from 16 s (bands at 105 k-points) to 33 s (bands at 320 k-points) on 16 vCPUs (Intel Xeon), summing to 73 s.", "BoltzTraP2, band interpolation and Boltzmann transport, 2 runs (12 atoms, 13 bands): 4 s (48 irreducible k-points) and 6 s (105 irreducible k-points) on 4 vCPUs (AMD EPYC).", "Together these used 20 vCPU-minutes."]}}